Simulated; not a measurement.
{"formula": "AgF2", "space_group": "I4/mcm", "property": "effective masses", "method": {"name": "r²SCAN without spin–orbit coupling or phonons, as the bare bands' conductivity masses, averaged over each edge's carriers at 300 K", "program": "The DFT code and BoltzTraP2 26.3.1"}, "notes": ["A carrier's mass is the harmonic mean over directions.", "The distance to the next band is the least at one k-point, among the states within 0.1 eV of the edge.", "Coordinates of k are in the reciprocal axes of the conventional cell."], "caution": "Some of these results are doubtful; see the notes after them.", "structure": {"cell": {"a": 5.533, "c": 10.828}, "sites": [["Ag", "4a", 0, 0, 0.25], ["Ag", "4d", 0, 0.5, 0], ["F", "16l", 0.1808, 0.6808, 0.1269]], "relaxed_in": "r²SCAN", "starting_structure": "a calculated one from the Alexandria database"}, "values": {"electron_mass_mₑ": 1.4, "electron_masses_by_direction_mₑ": {"in the ab plane": 2.6, "along c": 0.7}, "electron_density_of_states_mass_mₑ": 2.7, "effective_density_of_conduction_states_at_300_K_per_cm3": 1.1e+20, "conduction_bottom_at": "Γ", "distance_to_the_next_conduction_band_eV": 0.0, "hole_mass_mₑ": 3.9, "hole_masses_by_direction_mₑ": {"in the ab plane": 3.2, "along c": 7.6}, "hole_density_of_states_mass_mₑ": 6.9, "effective_density_of_valence_states_at_300_K_per_cm3": 4.6e+20, "valence_top_at": "zone-boundary point k = (0.5, 0.5, 0)", "distance_to_the_next_valence_band_eV": 0.0}, "ground_state": {"method": "r²SCAN", "program": "dft", "energy_above_hull_meV_per_atom": 23, "magnetic_order": "none"}, "notes_on_the_results": {"notes": ["Two bands meet at the conduction bottom, to within 5 meV.", "With spin–orbit coupling the valence top is at Γ, so the holes' masses may differ from these.", "The gap of these bands, 0.18 eV, is well under HSE06's with spin–orbit coupling, 0.92, so their edges may be other states than the real ones, or have other shapes.", "The remaining notes are on the crystal's structure and ground state.", "The crystal lies 23 meV per atom above another structure of this formula, a measured one (COD 1509321) in space group Pbca.", "In r²SCAN, a gap as narrow as this crystal's is often half the real one, or less."], "on_the_method": {"known_error": "We have no test on bands as narrow as its holes', whose masses depend strongly on the functional, and whose real carriers often hop as small polarons."}}, "run_times": {"this_property": ["r²SCAN single point with band energies, 2 runs (12 atoms, 147 k-points): 9 s (bands at 1 k-point) and 17 s (bands at 46 k-points) on 4 vCPUs (Intel Xeon).", "r²SCAN single point with band energies, 4 runs (12 atoms, 147 k-points): from 9 s to 22 s (both of those: bands at 320 k-points) on 16 vCPUs, summing to 64 s.", "BoltzTraP2, band interpolation and Boltzmann transport (12 atoms, 6 bands, 496 irreducible k-points): 8 s on 4 vCPUs (AMD EPYC).", "Together these used 19 vCPU-minutes."]}}